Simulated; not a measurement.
{"formula": "TiV3", "space_group": "Fm-3m", "property": "optical response and colour of a metal", "method": {"name": "r²SCAN", "program": "dft", "known_error": "In our tests on 21 metals, its reflectance near 633 nm missed the measured one by 4 percentage points in the median, but by 19 to 28 in copper, TiN and AuAl₂, and in an earlier test by 38 in VN."}, "notes": ["The spectrum is that of independent particles, without local fields or spin–orbit coupling. The free electrons' damping isn't calculated, but taken as 0.1 eV. The transitions between bands are smeared by 0.1 eV, and their lifetimes, which would smooth peaks and dips, are left out.", "A reflectance is a flat surface's at normal incidence, and the colour is that of its mirror reflection in daylight. They and ε are means over polarisations. The film is free-standing and has that mean ε, and the sunlight is AM1.5G. The sphere is far smaller than the wavelength, and a value for a range is a mean over photon energy. The dip is the lowest clear local minimum from 390 to 750 nm, and its place is only rough.", "These are the figures of the magnetic order that is given, and can change much with that order. The plasma energy and colour can be far off if the moments are false.", "The lowest plasmon is taken as the first energy at which ε₁ rises through zero with an ε₂ under 2, or under 5 if that zero is sharp. The strongest peak of energy loss can lie far higher. Over 8 eV ε₁ often grazes zero, so the plasmon can be many eV wide, and another zero could have counted. Its energy hasn't been tested against measurement.", "The remaining notes are on the crystal's structure and ground state.", "r²SCAN can give a metal moments that are too large, or that the real one lacks, and can choose the wrong order.", "r²SCAN's large moments on V made several metals' volumes over 5% too large in our tests."], "caution": "The crystal's structure or ground state is in some doubt; see the notes after the results.", "values": {"unscreened_plasma_energy_of_free_electrons_eV": 4.73, "lowest_plasmon_eV": 9.52, "interband_onset_eV": null, "reflectance_percent": {"450 nm": 49, "550 nm": 49, "633 nm": 52, "650 nm": 52}, "permittivity_at_633_nm": {"ε1": 2.0, "ε2": 19}, "dip_in_reflectance": {"wavelength_nm": 490, "reflectance_percent": 47}, "interband_ε2": {"0.5 eV": 43, "0.75 eV": 27, "1 eV": 25, "1.25 eV": 32, "1.5 eV": 23, "2 eV": 19, "3 eV": 21, "5 eV": 7.6}, "colour_CIELAB": {"L*": 75, "a*": 3, "b*": 0, "C*": 3}, "sunlight_absorbed_by_an_opaque_piece_percent": 43, "daylight_through_a_10_nm_film_percent": 25, "absorption_of_a_small_sphere_in_water_um2_per_um3": {"400 to 700 nm": 12, "700 to 1350 nm": 5.3}, "mean_interband_ε2_from_800_to_2500_nm": 28}, "structure": {"cell": {"a": 6.2}, "sites": [["Ti", "4a", 0, 0, 0], ["V", "4b", 0.5, 0.5, 0.5], ["V", "8c", 0.25, 0.25, 0.25]], "relaxed_in": "r²SCAN", "starting_structure": "a calculated one from the Alexandria database"}, "ground_state": {"method": "r²SCAN", "program": "dft", "energy_above_hull_meV_per_atom": 21, "magnetic_order": "ferrimagnetic", "kind_of_order_is_decided_in_this_method": false}, "notes_on_the_results": {"notes": ["The mean ε₁ first rises through zero at 0.96 eV, but with an ε₂ of 26 that is too damped to count as a plasmon. The lowest zero that is sharp, or has little loss, is the plasmon at 9.52 eV.", "Up to 8 eV, the mean ε₂ of the transitions between bands has local peaks of 35 at 1.2 eV, 23 at 4.1 eV and 4.4 at 7.3 eV. It is already over 1 at 0.3 eV, the lowest energy that is looked at, so no onset is given. A clear window, in which it stays under 1 just above the plasmon, is looked for only where the plasmon lies under 5 eV.", "The absorption of a small sphere of it in water has no strong, clear peak between 0.5 and 5 eV, but rises to 44 μm² per μm³ by 5 eV. The sphere's plasmon needs ε₁ near −3.5 and a small ε₂.", "The remaining notes are on the crystal's structure and ground state.", "The magnetic order is undecided, since most of the net moment is that of V spins, alone or in chains or layers, on which the other spins' couplings largely cancel, and no order was obtained that differs only in that these alternate."]}, "run_times": {"this_property": ["r²SCAN single point with independent-particle optics (4 atoms, 16×16×16 k-mesh, 67 bands, k·p interpolation between the k-points, spin-polarised): 2.0 min on 4 vCPUs (Intel Xeon)."]}}